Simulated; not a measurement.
{"formula": "Ba(N3)2", "space_group": "P2_1/m", "property": "the electronic and static permittivities, Born charges and optical vibrations at Γ", "method": {"name": "the dielectric response, starting from the crystal as relaxed in revPBE", "program": "our DFT code", "run_in": "revPBE", "as_run": ["Our DFT code calculated the response to a field and the vibrations at Γ by perturbation theory in revPBE, for the relaxed crystal."], "by_quantity": ["birefringence: revPBE, of the electrons alone, at long wavelengths; in size", "refractive index: revPBE, of the electrons alone, at long wavelengths"], "in_general": "Perturbation theory gives the electronic permittivity and, except in most magnets, the Born charges. Where it can't take the ground state's functional, another stands in. Harmonic vibrations give the ions' part. Against measurements, r²SCAN's electronic permittivity was typically 5% off (HSE06's 2%), at worst 31% high or 66% low, and the top frequency 3%. Across 120 crystals, r²SCAN's static permittivity was typically 4% off below 20, and 21% above. Our DFT code gives the electrons' response and force constants. A repeat uses VASP. Our own scripts take slopes where runs give only forces or Berry phases, impose symmetry and sum rules, find the modes, and apply Gonze and Lee's formulas."}, "notes": ["Our DFT code calculated the response to a field and the vibrations at Γ by perturbation theory in revPBE, for the relaxed crystal."], "values": {"electronic_permittivity": 2.85, "static_permittivity": 9.7, "refractive_index": 1.688, "birefringence": 0.311, "lowest_optical_vibration_at_Γ_in_cm⁻¹": 42, "highest_vibration_at_Γ_without_the_longitudinal_shift_in_cm⁻¹": 2134, "highest_vibration_at_Γ_with_the_longitudinal_shift_in_cm⁻¹": 2169}, "structure": {"cell": {"a": 5.597, "b": 4.494, "c": 10.046, "beta": 98.73}, "sites": [["Ba", "2e", 0.1765, 0.25, 0.2223], ["N", "2e", 0.139, 0.25, 0.9008], ["N", "2e", 0.3459, 0.25, 0.8855], ["N", "2e", 0.5515, 0.25, 0.8723], ["N", "2e", 0.7177, 0.25, 0.3463], ["N", "2e", 0.7469, 0.25, 0.4656], ["N", "2e", 0.7756, 0.25, 0.5853]], "relaxed_in": "revPBE", "starting_structure": "a measured one from the Crystallography Open Database"}, "notes_on_the_results": {"notes": ["Electronic permittivity ε∞, with the ions held: 2.30 along b, and from 2.90 to 3.34 in the plane of a and c, with a mean of 2.85. Well below the gap and above the vibrations, the mean gives a refractive index of 1.688, and the birefringence is 0.311.", "Born charges in e, as means over directions, with their range over an element's sites: Ba +2.89, N −1.48 to +1.23.", "Static permittivity, with the ions free and the cell held: 7.15 along b, and from 10.5 to 11.3 in the plane of a and c, with a mean of 9.67. Of the 6.82 that the ions add to the mean, 2.12 comes from the vibration at 92 cm⁻¹ (kinetic energy 69% N and 31% Ba), 1.69 from that at 114 cm⁻¹ (75% N and 25% Ba) and 1.16 from that at 82 cm⁻¹ (83% N and 17% Ba). The polar vibrations' mean frequency, weighted by what each adds and taken over inverse squares, is 99 cm⁻¹.", "Optical vibrations at Γ, without the longitudinal shift, run from 42 to 2134 cm⁻¹, and number 39. The lowest one's kinetic energy is 80% Ba and 20% N, and the highest one's 100% N. With the field that a long polar wave brings, the highest frequency in any direction is 2169 cm⁻¹."]}, "run_times": {"this_calculation": ["Our DFT code, revPBE DFPT Γ-point phonons, permittivity and Born charges with their ground state (14 atoms, 50 k-points, 72-point k-mesh for the field's response in a reduced basis): 2.2 min on 16 vCPUs (Intel Xeon)."]}}